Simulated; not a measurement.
{"property": "binding of a point defect to a dislocation", "host": "Si", "host_structure": "diamond-cubic", "dislocation": "perfect 60° dislocation", "burgers_vector": "1/2⟨110⟩, 3.85 Å long", "line": "⟨110⟩", "glide_plane": "{111}", "form": "glide set, with a 5/7 ring and its core atoms paired along the line (rings as seen along the line)", "defect": "Fe in place of Si", "series": ["Substitutes for Si, and its vacancy, at the perfect 60° dislocation (glide set) in Si, by defect", "Fe in place of Si at the dislocations of Si, by dislocation", "Substitutional Fe at the perfect 60° dislocation (glide set) in diamond-cubic elements, by host"], "definition": "The defect's energy in the perfect crystal less that at its best place found at the core, each over the same cell without it, so that a positive value means attraction. The defect is defined by the atoms added and removed, and may take any shape. The main value has the Fermi level at the middle of each method's own gap, and on each side the charge that HSE06 makes stable there, among those found. The cores' own bands keep their filling.", "cell": "A periodic cell of 576 atoms, 15.4 Å long along the line, has two straight dislocations of opposite sign. Each lies 18 Å from the nearest other, and the cell was strained to cancel its mean stress, except along the line. They were begun undissociated, and the cell is too small for widely split partials. One dislocation takes the defect.", "method": "Plane-wave PAW DFT in our DFT code, at 0 K, with no vibrations or spin–orbit coupling. Every run has a cutoff of 330 eV (the middle of its fade, and below the program's default for many elements) and Gaussian smearing of 0.01 eV. r²SCAN relaxed the structures, at its own lattice. The values in HSE06 and a dielectric-dependent r²SCAN hybrid (8.5% exact exchange, which is 1/ε∞ in r²SCAN) are single points on those. Each supercell's energy follows our DFT code's search for lower electronic states, magnetic ones included. The reference is a perfect supercell of 576 atoms with the same length along the line. Forces are under 0.02 eV/Å, at the k-point (¼, ¼, ¼). Charged cells have Kumagai and Oba's correction, with r²SCAN's static permittivity (a mean of 11.7), and the two cells are aligned by the potential at the atoms farthest from the cores. A charge counts only where our own test finds its carriers bound to the defect, and not spread through the cell or along a core. A carrier that only a hybrid's own relaxation would trap is missed.", "search": "At the core the learned potential PET-OMat made 79 relaxations, from unlike sites and from random leaps. At each charge of the main search another learned potential relaxed 59 starts. DFT relaxed 13 structures: the lowest of those and some sites picked for their strain or bonding, and at other charges its own lowest and some with a bond opened. The perfect crystal was searched likewise, with 10 in DFT.", "known_errors": "This kind of calculation missed its small check against measurements. In Si, r²SCAN binds neutral O 44% and neutral B 90% more strongly than measured, and neutral Au 53% more weakly, though measurements average over sites. A weaker check of sites, mostly against images of nitride alloys, passed with 9 of 10: in eight cases in GaN, AlN and diamond (four from one experiment) r²SCAN puts the solute on the observed side of the core, as its size alone would, and in GaN it picks the dislocation that gathers more Al, but not the one that gathers more Mg. Binding energies in other hosts, and the charge levels, are unchecked. In 15 repeats, a cell with 1.8 times the atoms changed r²SCAN's binding by 0.025 eV (3%) on average, and by up to 0.08 eV (20%) for a charged dopant in GaAs. In 5, a longer line changed it by 0.016 eV (1%) on average. In 29 random cases, two searches from different seeds, one twice as wide and neither with exchanges of atoms, gave main values within 0.05 eV in 25. For a vacancy and an interstitial in SiC they differed by 0.6 and 0.7 eV (19 and 66%). In 6 cases the energy at some charge differed by over 0.1 eV, so the other charges and the levels are less sure. On 67 bindings in 14 semiconductors, r²SCAN in VASP differed by 0.024 eV (2%) on average, and at most by 0.18 eV (43%), for Cu in InP. That leaves out five in which VASP ended in another spin state, and those in which it gave no value. In 58 tests of r²SCAN, PBEsol and RPBE on small cells, these settings gave forces within 0.5% of those at 600 eV with the default cores.", "doubts": ["Some of these results are doubtful; see the notes after them."], "charge": {"at_the_core": 0, "in_the_perfect_crystal": -1}, "binding_energy_eV": {"r²SCAN": 1.54, "HSE06": 1.44, "dielectric-dependent r²SCAN hybrid": 1.43}, "by_charge": {"+2": {"r²SCAN at the core": "leaves holes in a band", "r²SCAN in the perfect crystal": "4 Si at 2.38 Å, 2.0 μB, and metastable, as freeing carriers to a band gains 0.13 eV"}, "+1": {"r²SCAN at the core": "6 Si at 2.34–2.89 Å, 3.0 μB", "binding_eV": {"r²SCAN": 1.53, "HSE06": 1.97}}, "−1": {"r²SCAN at the core": "not calculated", "r²SCAN in the perfect crystal": "4 Si at 2.37 Å, 5.0 μB"}, "−2": {"r²SCAN at the core": "leaves electrons in a band", "r²SCAN in the perfect crystal": "leaves electrons in a band"}}, "charge_levels": {"about": "Transitions between the charges that count, in eV above the perfect crystal's valence edge, so with no shallow, hydrogen-like ones. HSE06 has only the charges that r²SCAN makes stable, or nearly so, in or near its gap, at the core or in the crystal. The core's are given only within the window in which the clean core stays neutral, as judged by the clean array's bands and by opening a bond to trap two carriers.", "HSE06": {"crystal's_gap": 1.15, "in_the_perfect_crystal": {"+1/0": 0.11, "0/−1": 0.4}, "window": [0.23, 0.73], "at_the_core": {"+1/0": 0.47}, "binding_eV_with_the_Fermi_level_at_the_window's_ends": [1.85, 1.28]}}, "by_place": {"about": "r²SCAN's binding at each unlike place that it relaxed, with the charge 0 there and in the perfect crystal. It leaves out 1 where the defect didn't hold that charge or the other dislocation changed, which may be lower.", "columns": ["x from the core's middle (Å)", "y", "the clean site's volume (% over the crystal's)", "nearest atoms", "binding (eV)"], "rows": [[-0.7, 2.4, -0.3, "4 Si at 2.25–2.33 Å, with 2 μB, for 4 in the crystal", 1.58], [-1.4, 2.1, -0.3, "5 Si at 2.29–2.84 Å, with 2 μB, for 4 in the crystal", 1.54], [-0.9, 1.0, 2.6, "7 Si at 2.29–2.81 Å, with 2 μB, for 4 in the crystal"], [-1.6, 3.2, -9.1, "6 Si at 2.21–2.71 Å, with 2 μB, for 4 in the crystal"], [-9.8, 8.7, 0.2, "4 Si at 2.37–2.38 Å", 0.11, "between the dislocations"]]}, "structures_in_r²SCAN": {"about": "Of the main states. Atoms are given in Å from the guest, with z along the line, and at the core y normal to {111}. The crystal's nearest neighbours are 2.36 Å apart. A Löwdin charge depends on its basis, and suits only a comparison of the two places.", "clean_core": {"period_ang": 7.7, "in_7.70_ang_of_line": {"rings_of_3_4_5_or_7_atoms": {"5": 5, "7": 6}, "atoms_without_their_four_usual_neighbours": {}}, "shortest_and_longest_bonds_ang": {"Si–Si": [2.28, 2.54]}, "least_and_greatest_bond_angle_deg": [91, 138]}, "at_the_core": {"ang_from_the_core's_middle": 2.5, "side": "the extra half-plane's (compressed)", "clean_site's_Voronoi_volume_percent_over_the_crystal's": -0.3, "clean_site's_neighbours": {"Si": 4}, "electron's_potential_energy_at_the_clean_site_over_the_far_atoms'_eV": 0.26, "nearest_atoms": "4 Si at 2.25–2.33 Å", "ang_off_its_site": 0.27, "host_atoms_that_moved_over_0.3_bonds": 0, "Lowdin_charge_e": 0.62, "moment_added_to_the_cell_muB": 2.0, "guest's_Hirshfeld_moment_muB": 2.11, "atoms": ["Fe 0.00 0.00 0.00", "Si 1.79 1.05 -0.86", "Si -1.24 0.80 1.76", "Si 0.08 -1.87 1.39", "Si -0.98 0.99 -1.87", "Si 2.61 0.18 1.18", "Si 2.33 -2.12 0.91", "Si -1.66 -3.08 0.42", "Si -3.14 0.05 -1.82", "Si -1.35 3.15 1.66", "Si -0.32 0.30 3.81", "Si 1.89 3.32 -0.53", "Si 1.81 1.02 3.26", "Si -3.36 -0.05 1.97", "Si -2.77 -2.28 -1.60", "Si 2.90 0.14 -2.71", "Si -0.25 0.41 -4.00", "Si -1.33 3.28 -2.13", "Si 0.12 -1.95 3.76"]}, "in_the_perfect_crystal": {"nearest_atoms": "4 Si at 2.37 Å", "ang_off_its_site": 0.0, "host_atoms_that_moved_over_0.3_bonds": 0, "Lowdin_charge_e": 0.96, "moment_added_to_the_cell_muB": 5.0, "guest's_Hirshfeld_moment_muB": 3.45, "charge_correction_eV": 0.06, "atoms": ["Fe 0.00 0.00 0.00", "Si 1.12 -0.79 -1.93", "Si 1.12 -0.79 1.93", "Si -2.23 -0.79 0.00", "Si 0.00 2.37 0.00", "Si 0.01 -0.01 -3.84", "Si 0.01 -0.01 3.85", "Si -3.34 -0.01 -1.91", "Si -1.10 3.15 -1.91", "Si -3.34 -0.01 1.92", "Si -1.10 3.15 1.92", "Si -2.23 -3.14 0.00", "Si 3.33 -0.01 -1.93", "Si 1.12 -3.14 -1.93", "Si 3.33 -0.01 1.94", "Si 2.21 3.15 0.00", "Si 1.12 -3.14 1.94"]}}, "notes_on_the_results": {"doubts": ["In r²SCAN the clean cell would itself take up charge at that Fermi level, so the neutral line isn't the true reference there."]}, "run_times": ["r²SCAN relaxation of the host alone in the dipole's cell, with a search for lower electronic states, in our DFT code (576 atoms): 521 s on 32 vCPUs (Intel Xeon).", "a search of a defect's sites and shapes, with the learned potential PET-OMat, 2 runs (576 atoms): 228 to 283 s each on 16 vCPUs (AMD EPYC).", "r²SCAN relaxation of the defect in the dipole's cell, with a search for lower electronic states, in our DFT code, 13 runs (576 atoms): 52 to 102 s each on one H100.", "relaxations with a learned potential, and not DFT, 9 runs (576 atoms): 5 to 13 s each on one shared H100.", "r²SCAN relaxation of the host after the guest has left, in the dipole's cell, with a search for lower electronic states, in our DFT code, 2 runs (576 atoms): 30 s each on one H100.", "HSE06 single point of the defect in the dipole's cell, with a search for lower electronic states, in our DFT code, 2 runs (576 atoms): 270 to 281 s each on one H100.", "HSE06 single point of the host alone in the dipole's cell, with a search for lower electronic states, in our DFT code (576 atoms): 46 s on one H200.", "r²SCAN relaxation of carriers that the clean core traps, in the dipole's cell, with a search for lower electronic states, in our DFT code, 2 runs (576 atoms): 480 to 506 s each on 32 vCPUs (AMD EPYC).", "dielectric-dependent r²SCAN hybrid single point of the defect in the dipole's cell, with a search for lower electronic states, in our DFT code (576 atoms): 224 s on one H100.", "dielectric-dependent r²SCAN hybrid single point of the host alone in the dipole's cell, with a search for lower electronic states, in our DFT code (576 atoms): 60 s on one H200.", "r²SCAN relaxation of the host alone in the perfect supercell, with a search for lower electronic states, in our DFT code (576 atoms): 321 s on 32 vCPUs (AMD EPYC).", "r²SCAN relaxation of the defect in the perfect supercell, with a search for lower electronic states, in our DFT code, 10 runs (576 atoms): 1,152 to 2,491 s each on 32 vCPUs (AMD EPYC, Intel Xeon).", "HSE06 single point of the defect in the perfect supercell, with a search for lower electronic states, in our DFT code, 4 runs (576 atoms): 175 to 263 s each on one H200.", "HSE06 single point of the host alone in the perfect supercell, with a search for lower electronic states, in our DFT code (576 atoms): 47 s on one H100.", "dielectric-dependent r²SCAN hybrid single point of the defect in the perfect supercell, with a search for lower electronic states, in our DFT code (576 atoms): 203 s on one H200.", "dielectric-dependent r²SCAN hybrid single point of the host alone in the perfect supercell, with a search for lower electronic states, in our DFT code (576 atoms): 56 s on one H200."]}